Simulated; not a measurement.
{"formula": "BaGa12O19", "space_group": "P6_3mc", "property": "Raman spectrum", "method": {"name": "harmonic modes at Γ, from force constants, Born charges and Raman tensors by perturbation theory in r²SCAN, with Placzek's formula for a powder's areas at 532 nm and 300 K, off resonance", "program": "The DFT code, with our own scripts for the modes, their symmetries and their areas", "known_error": "In our tests on 40 insulators, half of 110 measured Raman lines were met within 1.4%, and nine in ten within 7%; the line of largest area was the one that is measured strongest in 8 of 10 crystals (whose spectra we took from memory), and no efficiency was set against a measured one."}, "notes": ["Strongest means of largest area. Widths aren't calculated, and a narrow line may stand taller.", "Only a few kinds of bond are examined in naming a mode's motion, so it may also stretch others.", "Polar modes are given at their transverse frequencies, with only the Raman area that is scattered within about 15 cm⁻¹ of those. Their longitudinal and oblique waves scatter at other frequencies, and are left out of the lines, the total and the shares.", "Stability away from Γ wasn't calculated.", "The remaining notes are on the crystal's structure and ground state.", "The gap in r²SCAN is typically 20 to 30% too narrow, by our tests."], "caution": "Some of these results are doubtful; see the notes after them.", "values": {"lines_allowed_by_symmetry": 87, "strongest_line_cm-1": 659, "strongest_line_percent_of_area": 14, "strongest_line_efficiency_1e-9_per_cm_per_sr": 25, "total_efficiency_1e-9_per_cm_per_sr": 180, "lines": [{"frequency_cm-1": 45, "symmetry": "E2", "area_percent_of_strongest": null, "kinetic_energy_and_motion": "Ga 74%, O 25%"}, {"frequency_cm-1": 52, "symmetry": "E2", "area_percent_of_strongest": 18, "kinetic_energy_and_motion": "Ga 56%, Ba 26%, O 18%"}, {"frequency_cm-1": 84, "symmetry": "E1", "area_percent_of_strongest": 11, "kinetic_energy_and_motion": "Ga 79%, O 21%"}, {"frequency_cm-1": 93, "symmetry": "A1", "area_percent_of_strongest": 80, "kinetic_energy_and_motion": "Ga 74%, Ba 23%"}, {"frequency_cm-1": 94, "symmetry": "E1", "area_percent_of_strongest": 21, "kinetic_energy_and_motion": "Ba 56%, Ga 35%"}, {"frequency_cm-1": 109, "symmetry": "E2", "area_percent_of_strongest": 3, "kinetic_energy_and_motion": "Ba 56%, Ga 36%"}, {"frequency_cm-1": 128, "symmetry": "E1", "area_percent_of_strongest": "<1", "kinetic_energy_and_motion": "Ga 75%, Ba 16%"}, {"frequency_cm-1": 128, "symmetry": "E2", "area_percent_of_strongest": "<1", "kinetic_energy_and_motion": "Ga 88%"}, {"frequency_cm-1": 130, "symmetry": "A1", "area_percent_of_strongest": 25, "kinetic_energy_and_motion": "Ba 62%, Ga 32%"}, {"frequency_cm-1": 160, "symmetry": "E2", "area_percent_of_strongest": "<1", "kinetic_energy_and_motion": "Ga 90%"}, {"frequency_cm-1": 163, "symmetry": "E2", "area_percent_of_strongest": 1, "kinetic_energy_and_motion": "Ga 84%"}, {"frequency_cm-1": 163, "symmetry": "E1", "area_percent_of_strongest": "<1", "kinetic_energy_and_motion": "Ga 91%"}, {"frequency_cm-1": 166, "symmetry": "E1", "area_percent_of_strongest": "<1", "kinetic_energy_and_motion": "Ga 88%"}, {"frequency_cm-1": 173, "symmetry": "E2", "area_percent_of_strongest": 1, "kinetic_energy_and_motion": "Ga 74%"}, {"frequency_cm-1": 174, "symmetry": "E1", "area_percent_of_strongest": "<1", "kinetic_energy_and_motion": "Ga 73%"}, {"frequency_cm-1": 178, "symmetry": "E1", "area_percent_of_strongest": 4, "kinetic_energy_and_motion": "Ga 92%"}, {"frequency_cm-1": 178, "symmetry": "E2", "area_percent_of_strongest": "<1", "kinetic_energy_and_motion": "Ga 92%"}, {"frequency_cm-1": 185, "symmetry": "A1", "area_percent_of_strongest": 16, "kinetic_energy_and_motion": "Ga 86%"}, {"frequency_cm-1": 192, "symmetry": "A1", "area_percent_of_strongest": 4, "kinetic_energy_and_motion": "Ga 87%"}, {"frequency_cm-1": 206, "symmetry": "A1", "area_percent_of_strongest": 13, "kinetic_energy_and_motion": "Ga 82%, O 17%"}, {"frequency_cm-1": 206, "symmetry": "E2", "area_percent_of_strongest": "<1", "kinetic_energy_and_motion": "Ga 85%"}, {"frequency_cm-1": 208, "symmetry": "A1", "area_percent_of_strongest": 13, "kinetic_energy_and_motion": "Ga 86%"}, {"frequency_cm-1": 208, "symmetry": "E1", "area_percent_of_strongest": 2, "kinetic_energy_and_motion": "Ga 85%"}, {"frequency_cm-1": 220, "symmetry": "E1", "area_percent_of_strongest": "<1", "kinetic_energy_and_motion": "Ga 78%, O 22%"}, {"frequency_cm-1": 232, "symmetry": "E2", "area_percent_of_strongest": "<1", "kinetic_energy_and_motion": "Ga 54%, O 46%"}, {"frequency_cm-1": 245, "symmetry": "E2", "area_percent_of_strongest": "<1", "kinetic_energy_and_motion": "Ga 84%, O 16%"}, {"frequency_cm-1": 247, "symmetry": "E1", "area_percent_of_strongest": "<1", "kinetic_energy_and_motion": "Ga 51%, O 48%"}, {"frequency_cm-1": 258, "symmetry": "E2", "area_percent_of_strongest": 17, "kinetic_energy_and_motion": "O 60%, Ga 39%"}, {"frequency_cm-1": 263, "symmetry": "E1", "area_percent_of_strongest": 15, "kinetic_energy_and_motion": "O 81%, Ga 19%"}, {"frequency_cm-1": 280, "symmetry": "E2", "area_percent_of_strongest": 1, "kinetic_energy_and_motion": "O 84%, Ga 16%"}, {"frequency_cm-1": 284, "symmetry": "E1", "area_percent_of_strongest": 7, "kinetic_energy_and_motion": "O 78%, Ga 22%"}, {"frequency_cm-1": 291, "symmetry": "A1", "area_percent_of_strongest": 5, "kinetic_energy_and_motion": "Ga 83%, O 17%"}, {"frequency_cm-1": 294, "symmetry": "E2", "area_percent_of_strongest": "<1", "kinetic_energy_and_motion": "O 85%, Ga 15%"}, {"frequency_cm-1": 294, "symmetry": "E1", "area_percent_of_strongest": 2, "kinetic_energy_and_motion": "Ga 50%, O 50%"}, {"frequency_cm-1": 305, "symmetry": "E1", "area_percent_of_strongest": 2, "kinetic_energy_and_motion": "O 71%, Ga 29%"}, {"frequency_cm-1": 309, "symmetry": "A1", "area_percent_of_strongest": 2, "kinetic_energy_and_motion": "Ga 79%, O 21%"}, {"frequency_cm-1": 310, "symmetry": "E2", "area_percent_of_strongest": 1, "kinetic_energy_and_motion": "O 83%, Ga 17%"}, {"frequency_cm-1": 313, "symmetry": "E2", "area_percent_of_strongest": "<1", "kinetic_energy_and_motion": "Ga 54%, O 46%"}, {"frequency_cm-1": 316, "symmetry": "E1", "area_percent_of_strongest": 4, "kinetic_energy_and_motion": "O 54%, Ga 46%"}, {"frequency_cm-1": 329, "symmetry": "E1", "area_percent_of_strongest": "<1", "kinetic_energy_and_motion": "O 77%, Ga 23%"}, {"frequency_cm-1": 330, "symmetry": "A1", "area_percent_of_strongest": 1, "kinetic_energy_and_motion": "O 56%, Ga 44%"}, {"frequency_cm-1": 336, "symmetry": "E2", "area_percent_of_strongest": 4, "kinetic_energy_and_motion": "O 64%, Ga 36%"}, {"frequency_cm-1": 338, "symmetry": "A1", "area_percent_of_strongest": 2, "kinetic_energy_and_motion": "Ga 70%, O 30%"}, {"frequency_cm-1": 346, "symmetry": "E2", "area_percent_of_strongest": "<1", "kinetic_energy_and_motion": "Ga 95%"}, {"frequency_cm-1": 350, "symmetry": "E1", "area_percent_of_strongest": "<1", "kinetic_energy_and_motion": "Ga 89%"}, {"frequency_cm-1": 369, "symmetry": "A1", "area_percent_of_strongest": 1, "kinetic_energy_and_motion": "Ga 65%, O 35%"}, {"frequency_cm-1": 374, "symmetry": "E2", "area_percent_of_strongest": "<1", "kinetic_energy_and_motion": "O 97%"}, {"frequency_cm-1": 377, "symmetry": "E1", "area_percent_of_strongest": 1, "kinetic_energy_and_motion": "O 96%"}, {"frequency_cm-1": 422, "symmetry": "E2", "area_percent_of_strongest": "<1", "kinetic_energy_and_motion": "O 89%"}, {"frequency_cm-1": 423, "symmetry": "E1", "area_percent_of_strongest": 3, "kinetic_energy_and_motion": "O 89%"}, {"frequency_cm-1": 425, "symmetry": "A1", "area_percent_of_strongest": 11, "kinetic_energy_and_motion": "O 71%, Ga 29%"}, {"frequency_cm-1": 434, "symmetry": "A1", "area_percent_of_strongest": 4, "kinetic_energy_and_motion": "O 68%, Ga 32%"}, {"frequency_cm-1": 441, "symmetry": "E1", "area_percent_of_strongest": "<1", "kinetic_energy_and_motion": "O 95%; stretches Ga–O"}, {"frequency_cm-1": 445, "symmetry": "E2", "area_percent_of_strongest": "<1", "kinetic_energy_and_motion": "O 95%; stretches Ga–O"}, {"frequency_cm-1": 467, "symmetry": "E2", "area_percent_of_strongest": 1, "kinetic_energy_and_motion": "O 87%; stretches Ga–O"}, {"frequency_cm-1": 467, "symmetry": "E1", "area_percent_of_strongest": "<1", "kinetic_energy_and_motion": "O 87%; stretches Ga–O"}, {"frequency_cm-1": 478, "symmetry": "E1", "area_percent_of_strongest": 2, "kinetic_energy_and_motion": "O 90%; stretches Ga–O"}, {"frequency_cm-1": 479, "symmetry": "E2", "area_percent_of_strongest": 3, "kinetic_energy_and_motion": "O 89%; stretches Ga–O"}, {"frequency_cm-1": 484, "symmetry": "A1", "area_percent_of_strongest": 46, "kinetic_energy_and_motion": "O 77%, Ga 23%; stretches Ga–O"}, {"frequency_cm-1": 492, "symmetry": "E2", "area_percent_of_strongest": "<1", "kinetic_energy_and_motion": "O 95%; stretches Ga–O"}, {"frequency_cm-1": 492, "symmetry": "E1", "area_percent_of_strongest": "<1", "kinetic_energy_and_motion": "O 94%; stretches Ga–O"}, {"frequency_cm-1": 506, "symmetry": "A1", "area_percent_of_strongest": 11, "kinetic_energy_and_motion": "O 85%; stretches Ga–O"}, {"frequency_cm-1": 512, "symmetry": "E2", "area_percent_of_strongest": "<1", "kinetic_energy_and_motion": "O 86%; stretches Ga–O"}, {"frequency_cm-1": 512, "symmetry": "E1", "area_percent_of_strongest": 1, "kinetic_energy_and_motion": "O 86%; stretches Ga–O"}, {"frequency_cm-1": 551, "symmetry": "A1", "area_percent_of_strongest": 16, "kinetic_energy_and_motion": "O 90%; stretches Ga–O"}, {"frequency_cm-1": 562, "symmetry": "E2", "area_percent_of_strongest": 39, "kinetic_energy_and_motion": "O 86%; stretches Ga–O"}, {"frequency_cm-1": 563, "symmetry": "E1", "area_percent_of_strongest": "<1", "kinetic_energy_and_motion": "O 86%; stretches Ga–O"}, {"frequency_cm-1": 566, "symmetry": "A1", "area_percent_of_strongest": 12, "kinetic_energy_and_motion": "O 96%; stretches Ga–O"}, {"frequency_cm-1": 572, "symmetry": "E2", "area_percent_of_strongest": 2, "kinetic_energy_and_motion": "O 94%; stretches Ga–O"}, {"frequency_cm-1": 572, "symmetry": "E1", "area_percent_of_strongest": 5, "kinetic_energy_and_motion": "O 94%; stretches Ga–O"}, {"frequency_cm-1": 591, "symmetry": "E1", "area_percent_of_strongest": "<1", "kinetic_energy_and_motion": "O 94%; stretches Ga–O"}, {"frequency_cm-1": 594, "symmetry": "E2", "area_percent_of_strongest": 8, "kinetic_energy_and_motion": "O 93%; stretches Ga–O"}, {"frequency_cm-1": 596, "symmetry": "E2", "area_percent_of_strongest": "<1", "kinetic_energy_and_motion": "O 94%; stretches Ga–O"}, {"frequency_cm-1": 597, "symmetry": "E1", "area_percent_of_strongest": 3, "kinetic_energy_and_motion": "O 92%; stretches Ga–O"}, {"frequency_cm-1": 607, "symmetry": "E2", "area_percent_of_strongest": 11, "kinetic_energy_and_motion": "O 92%; stretches Ga–O"}, {"frequency_cm-1": 608, "symmetry": "E1", "area_percent_of_strongest": "<1", "kinetic_energy_and_motion": "O 92%; stretches Ga–O"}, {"frequency_cm-1": 620, "symmetry": "A1", "area_percent_of_strongest": 4, "kinetic_energy_and_motion": "O 88%; stretches Ga–O"}, {"frequency_cm-1": 656, "symmetry": "E1", "area_percent_of_strongest": "<1", "kinetic_energy_and_motion": "O 97%; stretches Ga–O"}, {"frequency_cm-1": 656, "symmetry": "E2", "area_percent_of_strongest": "<1", "kinetic_energy_and_motion": "O 97%; stretches Ga–O"}, {"frequency_cm-1": 659, "symmetry": "A1", "area_percent_of_strongest": 100, "kinetic_energy_and_motion": "O 91%; stretches Ga–O"}, {"frequency_cm-1": 665, "symmetry": "E2", "area_percent_of_strongest": 1, "kinetic_energy_and_motion": "O 98%; stretches Ga–O"}, {"frequency_cm-1": 665, "symmetry": "E1", "area_percent_of_strongest": 1, "kinetic_energy_and_motion": "O 98%; stretches Ga–O"}, {"frequency_cm-1": 709, "symmetry": "A1", "area_percent_of_strongest": 6, "kinetic_energy_and_motion": "O 99%; stretches Ga–O"}, {"frequency_cm-1": 722, "symmetry": "A1", "area_percent_of_strongest": 8, "kinetic_energy_and_motion": "O 96%; stretches Ga–O"}, {"frequency_cm-1": 734, "symmetry": "A1", "area_percent_of_strongest": 31, "kinetic_energy_and_motion": "O 99%; stretches Ga–O"}, {"frequency_cm-1": 738, "symmetry": "A1", "area_percent_of_strongest": 4, "kinetic_energy_and_motion": "O 96%; stretches Ga–O"}, {"frequency_cm-1": 753, "symmetry": "A1", "area_percent_of_strongest": 82, "kinetic_energy_and_motion": "O 97%; stretches Ga–O"}], "optical_modes_by_where_symmetry_allows_them": {"Raman": "32E2", "Raman and infrared": "24A1 + 31E1", "neither Raman nor infrared": "7A2 + 25B1 + 7B2"}, "mean_electronic_permittivity": 3.94}, "structure": {"cell": {"a": 5.808, "c": 23.004}, "sites": [["Ba", "2b", "1/3", "2/3", -0.0004], ["Ga", "2a", 0, 0, 0.0109], ["Ga", "2a", 0, 0, 0.2511], ["Ga", "2b", "1/3", "2/3", 0.2782], ["Ga", "2b", "1/3", "2/3", 0.4402], ["Ga", "2b", "1/3", "2/3", 0.5616], ["Ga", "2b", "1/3", "2/3", 0.7237], ["Ga", "6c", 0.1675, 0.8325, 0.8594], ["Ga", "6c", 0.169, 0.831, 0.143], ["O", "2a", 0, 0, 0.1011], ["O", "2a", 0, 0, 0.3977], ["O", "2b", "1/3", "2/3", 0.196], ["O", "2b", "1/3", "2/3", 0.8056], ["O", "6c", 0.1549, 0.8451, 0.6984], ["O", "6c", 0.1557, 0.8443, 0.3021], ["O", "6c", 0.182, 0.818, 0.502], ["O", "6c", 0.4972, 0.5028, 0.1029], ["O", "6c", 0.4977, 0.5023, 0.8991]], "relaxed_in": "r²SCAN", "starting_structure": "a calculated one from the Materials Project"}, "ground_state": {"method": "r²SCAN", "program": "dft", "energy_above_hull_meV_per_atom": 0, "magnetic_order": "none"}, "notes_on_the_results": {"notes": ["Its lines under 50 cm⁻¹ aren't counted among the strongest, in the shares or in the efficiencies. They lie close to the laser's own line, and their areas go nearly as the inverse square of an unsure frequency. As calculated, and in percent of the strongest line above 50 cm⁻¹, the area is under 1 at 45 cm⁻¹.", "The line at 753 cm⁻¹ is 82% as strong as the strongest, so a small error could make them change places.", "In the vibration at 659 cm⁻¹, with the largest move of an atom taken as 0.1 Å, the first-order changes of length include −0.06 to +0.11 Å for Ga–O (1.84 to 2.10 Å long, and changing most at 1.89).", "For the three strongest lines above 50 cm⁻¹, the sites with at least 15% of the kinetic energy are: O3 (31%), O4 (24%), O6 (16%) and O5 (15%) in the A1 line at 659 cm⁻¹; O8 (39%), O7 (31%) and O9 (22%) in the A1 line at 753 cm⁻¹; Ga1 (70%) and Ba (23%) in the A1 line at 93 cm⁻¹. An element's sites are numbered in the structure's order.", "With a least direct gap of only 3.00 eV in r²SCAN, the Raman strengths are rough, and in our test a gap of 1.2 eV gave ZnO the wrong strongest line. They grow fast as a gap narrows, so any error in the gap shows in them, and a laser of 2.33 eV that is near the real gap, or above it, gives other strengths, by resonance."]}, "run_times": {"this_property": ["r²SCAN DFPT Γ-point phonons, permittivity and Born charges with their ground state (64 atoms, 16 k-points, further k-points of its own for the field's response): 14 min on 4 vCPUs (Intel Xeon 6975P-C).", "r²SCAN DFPT Raman tensors and χ⁽²⁾ with their ground state (64 atoms, 9 k-points, 50-point k-mesh for the density and further k-points of its own for the field's response): 53 min on 16 vCPUs (Intel Xeon).", "Together these used 15 vCPU-hours."]}}